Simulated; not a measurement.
{"material": "amorphous SiO₂/largely crystalline HfO₂ with an oxide layer of 75% Yb and 25% Sr", "family": "dipole layers between amorphous silica and largely crystalline hafnia", "design": {"dopant": "Yb", "codopant": "Sr", "share": 25}, "added_cations_1e14_per_cm2": {"Sr": 1.81, "Yb": 5.44}, "method": "Learned potentials made this structure. NEP89 quenched the two films, and PET-MAD relaxed them, and then, with every mass set to 25 u, melted the middle of the stack at 5000 K, held it at 3200 K for 4.5 ps, cooled it to 1400 K in 9 ps and then to 100 K, and relaxed it. r²SCAN in VASP at 420 eV (PAW, Γ point, dipole correction) then relaxed it for up to 12 steps, towards 0.12 eV/Å. Atoms tagged 0 stayed where the potentials put them, and those tagged 2 moved as one body. A threshold shift is the vacuum step of a blank, which is the same stack with a layer of HfO₂, less this stack's. The learned potential is poor for open 4f shells, so it melted Lu in place of Yb, and only the DFT relaxation tells the two apart. There Yb is trivalent, with its 4f electrons held in the core, so their levels are left out of the gap. Our DFT code has no PAW file of Eu, Gd or Yb with 4f in the core, so VASP calculated these cells. The undoped ones are our DFT code's.", "check_against_measurements": "This method missed its check: for six elements, differences between mean shifts were 0.32 V off, where 0.25 was allowed and predicting no change gives 0.44. That supports a large change's direction, and not its size. The other quantities are unchecked. Measured with Sr alone, in other stacks: the most negative of five caps of unknown dose (Kirsch et al., Applied Physics Letters, 2008), whose shifts were 0.25 to 0.6 V in size (Sivasubramani et al., VLSI Symposium 2007). No measured shift was compared for Yb.", "limits": "There is no silicon channel, gate metal or fixed charge, and the layer was put at the interface by hand. The potentials have no explicit long-range electrostatics. PET-MAD's energies favour large dipoles more than r²SCAN's do, so it probably exaggerates differences between layers. The slab's free faces can set its gap. The melt's height is fixed by an assumed volume for each oxide, which the added thickness mostly repeats.", "note": "This is one small glass. Its step scatters from glass to glass by 0.6 to 1.2 V, depending on the layer, so only the mean of many is a prediction. A state's shares are of its weight inside VASP's PAW spheres, and another division would give other shares.", "zero_of_the_shifts": "The blank only adds HfO₂ to HfO₂, which should shift nothing, yet its vacuum step lies 0.26 ± 0.05 V from that of the stack with no layer, for an unknown cause. So the zero of these shifts is unsure by about that much, and those from the blank were mostly more negative than the measured ones.", "threshold_shift_of_all_cells_V": {"mean": -0.468, "standard_error": 0.078, "cells": 127, "mean_from_the_stack_with_no_layer": -0.205}, "r2SCAN": {"vacuum_step_hafnia_less_silica_eV": -1.227, "slab_gap_eV": 4.585, "highest_filled_state_shares": {"O": 0.95, "Si": 0.0, "Hf": 0.05, "Yb": 0.0, "Sr": 0.0}, "lowest_empty_state_shares": {"O": 0.15, "Si": 0.0, "Hf": 0.84, "Yb": 0.0, "Sr": 0.0}, "threshold_shift_V": 0.311, "largest_force_left_eV_per_angstrom": 0.96, "dopants": {"Sr": {"effective_coordination_number": 5.02, "oxygen_bond_angstrom": 2.562, "share_of_its_oxygens_on_Si": 0.82, "share_of_its_oxygens_on_Hf": 0.27}, "Yb": {"effective_coordination_number": 5.06, "oxygen_bond_angstrom": 2.171, "share_of_its_oxygens_on_Si": 0.68, "share_of_its_oxygens_on_Hf": 0.46}}, "Si_O_Si_bridges": 37, "oxygens_on_one_Si": 22, "O_O_bonds": 0}, "structure_from_the_learned_potentials": {"cell_angstrom": [10.5, 10.5, 30.0], "elements": "O O O O O O O O O O Si O O Si O Si O Si Si Si O O Si O Si Si O O O O O O O O O Si Si Si Si O O O O Si Si Si Si O O O O O O Si O Si Si Si O Si Si O O O Si O O O O O O O O O Hf O O Hf O O O O Hf Hf O Hf Hf O O O O O O O Hf Hf Hf O O O Hf O O O O Hf O O O O O Hf Hf O O O O Hf O O O Hf Hf O O Hf Hf O O O Hf O Hf O O Hf Hf O Hf O Hf O O O Yb O O Yb O O Yb O O Sr Yb Yb O Yb O O Sr O O", "tags": "1111110101100110011011001100011111101000000011001010110101000101010000002122121222221111211211111221122111122212122222112121221122222111112122111111111111111111111", "positions_angstrom": [[10.251, 4.605, 10.987], [0.672, 10.295, 11.183], [8.606, 9.828, 10.745], [0.522, 2.383, 11.867], [2.257, 4.241, 11.569], [0.356, 8.614, 13.282], [4.453, 9.65, 7.217], [9.798, 8.848, 15.819], [8.537, 1.467, 6.768], [8.513, 6.739, 11.354], [3.673, 4.857, 12.034], [7.376, 3.233, 5.455], [0.946, 4.693, 7.457], [3.598, 2.585, 16.7], [5.752, 0.284, 11.124], [6.876, 3.673, 9.378], [5.668, 2.308, 6.98], [0.439, 8.213, 14.892], [0.987, 3.556, 10.861], [7.638, 4.477, 6.496], [7.603, 4.576, 10.474], [6.988, 2.116, 9.82], [7.037, 1.801, 6.24], [3.736, 7.984, 9.276], [10.384, 1.824, 13.256], [9.98, 10.116, 10.036], [4.227, 7.091, 6.869], [0.634, 2.072, 7.048], [2.06, 8.692, 7.35], [7.411, 8.434, 13.202], [4.081, 5.817, 10.786], [4.627, 3.612, 12.491], [7.221, 2.961, 15.267], [2.657, 3.718, 16.129], [2.788, 9.466, 12.682], [10.15, 5.696, 7.481], [7.153, 7.142, 12.241], [1.544, 3.213, 7.786], [5.978, 0.838, 9.627], [6.539, 0.26, 5.863], [0.088, 8.867, 9.182], [5.784, 6.479, 8.846], [7.687, 3.846, 7.994], [4.573, 2.698, 8.106], [4.69, 6.858, 16.522], [4.868, 7.023, 10.066], [0.469, 8.68, 7.6], [9.09, 5.178, 6.355], [5.906, 7.601, 11.194], [5.279, 3.87, 9.021], [1.037, 0.673, 13.676], [10.352, 9.984, 6.825], [3.667, 5.78, 13.386], [6.226, 1.646, 15.454], [9.738, 0.863, 8.955], [1.21, 9.859, 12.64], [5.798, 6.813, 7.238], [8.978, 5.468, 10.466], [4.536, 1.378, 9.062], [9.944, 0.983, 7.355], [3.575, 8.362, 7.687], [4.702, 7.925, 15.279], [6.461, 5.6, 6.409], [6.191, 0.627, 14.204], [6.073, 9.755, 7.08], [1.111, 2.404, 18.956], [9.519, 5.755, 8.974], [6.605, 8.215, 6.928], [3.15, 3.108, 7.445], [6.627, 10.364, 8.496], [1.504, 2.949, 9.374], [10.481, 7.232, 7.083], [4.642, 1.376, 22.728], [8.138, 7.752, 18.81], [1.14, 8.097, 24.117], [1.138, 9.351, 22.534], [0.995, 6.686, 14.893], [6.389, 5.512, 23.017], [8.179, 2.505, 18.682], [1.142, 6.625, 22.729], [6.388, 4.138, 24.487], [8.136, 9.353, 22.534], [9.89, 5.514, 23.017], [4.642, 2.845, 24.119], [5.623, 7.591, 17.652], [1.102, 3.846, 20.415], [9.846, 1.318, 19.156], [9.806, 2.712, 20.647], [8.139, 6.628, 22.727], [8.003, 5.185, 18.904], [2.823, 0.018, 20.842], [1.143, 4.1, 22.537], [6.247, 8.016, 20.499], [6.46, 0.051, 20.836], [2.774, 6.461, 19.12], [1.102, 9.067, 20.351], [2.832, 1.279, 19.149], [2.892, 1.698, 24.545], [2.889, 4.139, 24.495], [1.117, 10.381, 18.729], [8.078, 3.842, 20.365], [9.885, 1.699, 24.544], [2.892, 6.949, 24.545], [6.397, 5.218, 20.916], [6.216, 2.732, 20.243], [6.507, 6.516, 19.163], [2.794, 5.267, 20.866], [6.389, 9.389, 24.492], [8.14, 1.381, 22.718], [4.64, 6.628, 22.726], [5.364, 5.478, 16.079], [9.887, 0.263, 23.018], [4.614, 3.987, 20.396], [6.388, 6.946, 24.544], [9.89, 6.949, 24.543], [4.646, 9.352, 22.532], [4.637, 4.1, 22.536], [2.889, 0.263, 23.017], [1.121, 7.678, 18.833], [4.74, 2.389, 15.506], [1.139, 1.376, 22.734], [4.69, 9.343, 20.489], [4.641, 8.097, 24.117], [8.173, 10.46, 18.91], [2.89, 9.39, 24.486], [8.14, 2.847, 24.113], [6.536, 1.164, 18.928], [4.221, 2.738, 18.234], [8.14, 4.105, 22.531], [6.394, 1.696, 24.542], [8.139, 8.097, 24.118], [9.888, 4.14, 24.488], [6.392, 0.26, 23.016], [2.995, 2.742, 20.574], [9.913, 1.386, 16.979], [9.145, 2.985, 16.078], [8.177, 9.074, 20.391], [9.952, 10.497, 20.8], [1.14, 2.849, 24.121], [4.664, 0.154, 18.96], [2.891, 5.511, 23.022], [9.885, 9.39, 24.489], [9.892, 7.989, 20.689], [4.648, 5.506, 19.061], [7.501, 10.376, 12.361], [9.924, 5.188, 20.828], [3.138, 8.054, 20.3], [1.351, 5.235, 16.421], [10.322, 2.892, 14.494], [6.744, 5.89, 13.159], [3.077, 7.762, 14.012], [3.137, 6.608, 17.074], [1.266, 5.112, 18.742], [4.116, 1.179, 12.675], [5.615, 4.6, 14.232], [9.839, 6.469, 19.11], [1.839, 8.982, 15.374], [0.985, 0.005, 16.546], [8.963, 1.138, 13.13], [9.854, 4.621, 16.751], [7.16, 8.915, 15.753], [6.541, 0.881, 16.844], [2.755, 1.183, 16.946]]}, "structure_after_r2SCAN": {"cell_angstrom": [10.5, 10.5, 30.0], "elements": "O O O O O O O O O O Si O O Si O Si O Si Si Si O O Si O Si Si O O O O O O O O O Si Si Si Si O O O O Si Si Si Si O O O O O O Si O Si Si Si O Si Si O O O Si O O O O O O O O O Hf O O Hf O O O O Hf Hf O Hf Hf O O O O O O O Hf Hf Hf O O O Hf O O O O Hf O O O O O Hf Hf O O O O Hf O O O Hf Hf O O Hf Hf O O O Hf O Hf O O Hf Hf O Hf O Hf O O O Yb O O Yb O O Yb O O Sr Yb Yb O Yb O O Sr O O", "tags": "1111110101100110011011001100011111101000000011001010110101000101010000002122121222221111211211111221122111122212122222112121221122222111112122111111111111111111111", "positions_angstrom": [[10.367, 4.698, 10.992], [0.718, 10.471, 11.019], [8.632, 9.854, 10.76], [0.378, 2.406, 11.847], [2.353, 3.974, 11.613], [0.218, 8.572, 12.806], [4.453, 9.65, 7.217], [9.593, 8.556, 15.289], [8.537, 1.467, 6.768], [8.487, 6.7, 11.373], [3.723, 4.776, 11.961], [7.376, 3.233, 5.455], [0.946, 4.693, 7.457], [3.286, 2.246, 16.135], [5.717, 0.149, 11.026], [6.876, 3.673, 9.378], [5.668, 2.308, 6.98], [0.182, 7.883, 14.322], [0.986, 3.529, 10.864], [7.638, 4.477, 6.496], [7.671, 4.529, 10.467], [6.969, 2.115, 9.843], [7.037, 1.801, 6.24], [3.736, 7.984, 9.276], [10.27, 1.87, 13.251], [9.971, 10.129, 9.996], [4.227, 7.091, 6.869], [0.634, 2.072, 7.048], [2.06, 8.692, 7.35], [7.364, 8.404, 13.138], [3.938, 5.811, 10.722], [4.82, 3.659, 12.353], [6.879, 2.835, 14.977], [2.472, 3.499, 15.663], [2.714, 9.516, 12.502], [10.15, 5.696, 7.481], [7.116, 7.091, 12.228], [1.544, 3.213, 7.786], [5.978, 0.838, 9.627], [6.539, 0.26, 5.863], [0.088, 8.867, 9.182], [5.784, 6.479, 8.846], [7.687, 3.846, 7.994], [4.573, 2.698, 8.106], [4.259, 6.962, 16.247], [4.823, 6.986, 10.042], [0.469, 8.68, 7.6], [9.09, 5.178, 6.355], [5.836, 7.5, 11.213], [5.279, 3.87, 9.021], [0.843, 0.582, 13.591], [10.352, 9.984, 6.825], [3.661, 5.662, 13.343], [5.921, 1.459, 14.95], [9.738, 0.863, 8.955], [1.134, 9.863, 12.439], [5.798, 6.813, 7.238], [9.018, 5.464, 10.474], [4.536, 1.378, 9.062], [9.944, 0.983, 7.355], [3.575, 8.362, 7.687], [4.532, 8.021, 15.052], [6.461, 5.6, 6.409], [5.941, 0.623, 13.609], [6.073, 9.755, 7.08], [0.697, 1.954, 18.177], [9.519, 5.755, 8.974], [6.605, 8.215, 6.928], [3.15, 3.108, 7.445], [6.627, 10.364, 8.496], [1.504, 2.949, 9.374], [10.481, 7.232, 7.083], [4.2, 0.867, 21.869], [7.561, 7.328, 17.824], [0.698, 7.588, 23.258], [0.695, 8.842, 21.675], [0.535, 6.33, 14.18], [5.946, 5.003, 22.158], [7.883, 2.171, 17.798], [0.7, 6.116, 21.871], [5.946, 3.628, 23.628], [7.694, 8.844, 21.676], [9.447, 5.005, 22.158], [4.199, 2.336, 23.26], [4.512, 7.594, 17.751], [0.688, 3.409, 19.577], [9.464, 0.811, 18.429], [9.375, 2.22, 19.86], [7.697, 6.119, 21.868], [7.508, 4.751, 18.134], [2.398, -0.52, 20.028], [0.7, 3.59, 21.678], [5.925, 7.456, 19.819], [6.003, -0.503, 20.009], [2.332, 6.027, 18.31], [0.658, 8.539, 19.537], [2.416, 0.795, 18.479], [2.449, 1.188, 23.686], [2.447, 3.629, 23.637], [0.718, 9.962, 18.006], [7.697, 3.412, 19.57], [9.442, 1.19, 23.686], [2.449, 6.44, 23.686], [5.942, 4.74, 20.075], [5.895, 2.27, 19.515], [5.995, 5.999, 18.368], [2.361, 4.763, 20.037], [5.947, 8.88, 23.634], [7.698, 0.872, 21.86], [4.197, 6.118, 21.867], [5.503, 5.859, 16.159], [9.445, -0.246, 22.159], [4.178, 3.484, 19.582], [5.946, 6.437, 23.685], [9.447, 6.44, 23.684], [4.203, 8.843, 21.673], [4.194, 3.591, 21.677], [2.447, -0.246, 22.158], [0.685, 7.217, 17.992], [4.453, 2.194, 14.975], [0.696, 0.866, 21.875], [4.259, 8.685, 19.559], [4.199, 7.588, 23.258], [7.735, 10.041, 18.135], [2.448, 8.881, 23.627], [7.697, 2.338, 23.254], [6.046, 0.704, 18.282], [3.951, 2.289, 17.651], [7.697, 3.596, 21.672], [5.952, 1.187, 23.683], [7.696, 7.588, 23.259], [9.446, 3.631, 23.63], [5.95, -0.249, 22.158], [2.55, 2.254, 19.833], [9.513, 0.953, 16.286], [8.674, 2.736, 15.923], [7.709, 8.56, 19.556], [9.513, 9.983, 20.008], [0.697, 2.339, 23.262], [4.237, -0.245, 18.25], [2.448, 5.001, 22.163], [9.442, 8.881, 23.631], [9.39, 7.493, 19.754], [4.167, 4.991, 18.278], [7.437, 10.364, 12.334], [9.487, 4.708, 19.937], [2.565, 7.52, 19.662], [0.809, 4.684, 15.474], [10.323, 2.967, 14.472], [6.702, 5.87, 13.192], [3.019, 7.718, 13.665], [2.762, 6.322, 16.255], [0.904, 4.651, 17.912], [3.974, 1.255, 12.247], [5.537, 4.614, 14.256], [9.37, 5.966, 18.136], [1.593, 8.557, 14.921], [0.671, -0.282, 15.85], [8.805, 1.258, 13.211], [9.352, 4.504, 16.326], [7.187, 8.616, 15.68], [6.168, 0.536, 16.232], [2.445, 0.855, 16.276]]}, "run_times": ["melt and quench of 2 cells with the learned potential PET-MAD, 64 runs (163 atoms): 2,283 to 5,986 s each on 4 vCPUs (AMD EPYC, Intel Xeon).", "r²SCAN relaxation in VASP, 127 runs (163 atoms): 1,312 to 5,011 s each on 16 vCPUs (AMD EPYC, Intel Xeon).", "HSE06 single point in VASP, 4 runs (163 atoms): 970 to 1,998 s each on 16 vCPUs (AMD EPYC)."]}